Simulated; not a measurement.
{"reaction": "TiCpCl3 → TiCpCl2 + Cl", "what": "Loss of Cl from trichloro(cyclopentadienyl)titanium as a radical, in the gas", "ligands": {"Cp": "cyclopentadienyl"}, "about": "Each species is calculated as one uncharged molecule in vacuum, in its lowest form found, whatever its form in a real solid, liquid or vapour. Molecules are chosen to fill series, and some have never been made.", "series": ["Loss of Cl from MCpCl3 as a radical, in the gas", "Loss of X from TiCpX3 as a radical, in the gas", "Loss of Cl from TiCl3Z as a radical, in the gas", "Loss of Cl from TiClₙCp₄₋ₙ as a radical, in the gas"], "method": {"program": "Our DFT code, in Gaussian basis sets, with all electrons and scalar relativity (X2C).", "structures": "Shapes, conformers and spins were searched with the learned potential OrbMol-v2. The lowest few of each spin were then relaxed in PBE0-D3(BJ), which also gave the harmonic vibrations. That used x2c-TZVPPall on C and H, and the energies' basis on other atoms.", "energies": "Single points on those structures, each with a search for lower electronic states, in x2c-TZVPPall (quadruple zeta from K on) with added diffuse functions, and with no counterpoise correction. Open shells are unrestricted, and so is a singlet where that lowers it. Each species has the spin that is lowest in ωB97M-V, which is the main method. ωB97M(2) is a double hybrid. Its second-order term can fail badly for a partly filled d shell, above all in the first row.", "CCSD(T)": "On restricted Hartree–Fock orbitals, in x2c-TZVPPall, plus MP2's change on going to x2c-QZVPPall with added diffuse functions. Hf to Hg instead have cc-pwCVTZ-PP and cc-pwCVQZ-PP, with core potentials. The valence is correlated, with any shells just under it, and the rest is frozen. It isn't extrapolated to a complete basis.", "ωB97M-V in PySCF": "A repeat in a second code, PySCF, on the same structures, in def2-TZVPPD, which has core potentials beyond Kr and otherwise no relativity.", "thermal_terms": "An ideal gas at 1 bar, of rigid rotors with PBE0-D3(BJ)'s unscaled harmonic vibrations. The entropy of modes under about 100 cm⁻¹ is damped by Grimme's formula. Only one conformer counts, so entropies and free energies of floppy molecules are rough. All the methods share these terms, and the spin–orbit shift.", "charges_and_bond_orders": "Intrinsic charges and spin populations come from our DFT code's own form of intrinsic atomic orbitals, and bond orders are Wiberg–Mayer indices in similar orbitals.", "spin_orbit_coupling": "Only degenerate radicals' first-order lowering is counted, from their PBE0 orbitals, or for a free atom from our DFT code's built-in PBE atom."}, "check_against_measurements": "On 30 measured transition metals' bond enthalpies (nearly all to F, Cl or methyl, and none of them to Zr or Hf), ωB97M-V is off by a mean of 18 kJ/mol (4.8%), and passes the marks that were set beforehand. Its changes between like molecules are 23% off, and 47 of the 49 clear ones have the right sign. The other methods' mean errors are PBE0-D3(BJ) 3.7%, r²SCAN-D4 6.2%, ωB97M(2) 5.3%, CCSD(T) 3.8% on 25. CCSD(T)'s leaves out 1 case with a free Cu atom or opposed spins, withheld by a rule made after this check showed that such values can be far off.", "check_of_the_search": "Of 139 random reactions that were searched again, with 2.5 times the effort and other random starts, 0 of 263 species and 2 of 32 saddles came out over 4 kJ/mol lower. The largest fall in a barrier was 41 kJ/mol (13%). The reaction enthalpies moved by a mean of 0.1 kJ/mol (0.04%). That leaves out 1 whose repeat hadn't ended.", "products_less_reactants": {"enthalpy_at_298_K_kJ_per_mol": {"ωB97M-V": 330.2, "PBE0-D3(BJ)": 345.1, "r²SCAN-D4": 375.9, "ωB97M(2)": 359.7, "CCSD(T)": 354.3, "ωB97M-V in PySCF": 325.5}, "agreement": "The 6 values agree on its sign. They span 50 kJ/mol, or 15% of ωB97M-V's.", "its_parts_kJ_per_mol": {"ωB97M-V electronic energy": 337.4, "spin–orbit shift": -3.7, "PBE0-D3(BJ) zero-point energy": -6.2, "heating to 298 K": 2.6}, "PBE0-D3(BJ)_entropy_at_298_K_J_per_mol_K": 141, "ωB97M-V_Gibbs_energy_at_1_bar_kJ_per_mol": {"298 K": 288, "500 K": 260, "700 K": 232}, "D3(BJ)_dispersion's_part_of_PBE0's_value_kJ_per_mol": 12.6}, "the_broken_bond_in_PBE0-D3(BJ)": {"ligand": "Cl", "distances_Å": {"Ti–Cl": 2.213}, "bond_order": 0.97, "relaxed_force_constant_N_per_m": 217, "ligand's_intrinsic_charge_e": -0.35, "ligand's_Bader_charge_e": -0.57, "electronic_energy_to_part_the_unrelaxed_fragments_kJ_per_mol": 394, "their_relaxation_afterwards_kJ_per_mol": {"the rest": -41, "the ligand": 0}}, "ceilings_on_the_rate": {"method": "A rough ceiling, as no path was searched: the equilibrium constant, times the rate at which the two products would rejoin if every collision of hard spheres 5 Å across did so, and at most kT/h. A barrier to rejoining, a change of spin or the need to line up makes the real rate lower, perhaps by powers of ten. It's the forward rate alone, in the high-pressure limit, so a small molecule at a reactor's pressure can be far slower, and a surface far faster. The rates aren't checked against measurements, and an error of 10 kJ/mol changes one 8-fold at 300 °C. The methods share their entropies, whose error can be tenfold too, and isn't in the spread.", "200 °C": {"log10_of_the_rate_per_s": {"ωB97M-V": -19.3, "PBE0-D3(BJ)": -20.9, "r²SCAN-D4": -24.3, "ωB97M(2)": -22.5, "CCSD(T)": -21.9}, "spread_across_methods_in_powers_of_ten": 5.0, "in_ωB97M-V": {"set_by": "the products' parting", "ΔH_kJ_per_mol": 330, "log10_of_the_prefactor_of_exp(−ΔH/RT)_per_s": 17.2}}, "300 °C": {"log10_of_the_rate_per_s": {"ωB97M-V": -13.0, "PBE0-D3(BJ)": -14.3, "r²SCAN-D4": -17.1, "ωB97M(2)": -15.7, "CCSD(T)": -15.2}, "spread_across_methods_in_powers_of_ten": 4.2, "in_ωB97M-V": {"set_by": "the products' parting", "ΔH_kJ_per_mol": 330, "log10_of_the_prefactor_of_exp(−ΔH/RT)_per_s": 17.1}}, "400 °C": {"log10_of_the_rate_per_s": {"ωB97M-V": -8.5, "PBE0-D3(BJ)": -9.7, "r²SCAN-D4": -12.1, "ωB97M(2)": -10.8, "CCSD(T)": -10.4}, "spread_across_methods_in_powers_of_ten": 3.5, "in_ωB97M-V": {"set_by": "the products' parting", "ΔH_kJ_per_mol": 330, "log10_of_the_prefactor_of_exp(−ΔH/RT)_per_s": 17.1}}}, "species": [{"species": "TiCpCl3", "name": "trichloro(cyclopentadienyl)titanium", "formula": "C5H5Cl3Ti", "spin": "singlet", "starts_relaxed": {"by the learned potential": 24, "by DFT, until clearly higher": 1}, "in_PBE0-D3(BJ)": {"bonds_to_the_centre": [{"ligand": "Cp", "count": 1, "binds": "by 5 of its 5 possible donor atoms", "distances_Å": {"Ti–C": [2.338, 2.34, 2.347, 2.347, 2.35]}, "sum_of_those_bonds'_orders": 1.36, "ligand's_intrinsic_charge_e": -0.13}, {"ligand": "Cl", "count": 3, "distances_Å": {"Ti–Cl": 2.213}, "bond_order": 0.97, "relaxed_force_constant_N_per_m": 217, "ligand's_intrinsic_charge_e": -0.35}], "angles_degrees": {"Cl–Ti–Cl": [104, 105], "Cl–Ti–Cp": [114, 115]}, "centre's_charge_e": {"intrinsic": 1.2, "Bader": 1.98}, "dipole_moment_D": 4.38, "highest_filled_level_eV": -7.89, "orbital_gap_eV": 5.03, "zero_point_energy_kJ_per_mol": 235.6, "entropy_at_298_K_J_per_mol_K": 422, "strongest_harmonic_infrared_bands_[cm⁻¹,km/mol]": [[447, 211], [465, 72], [851, 142], [1049, 22], [1490, 14]], "atoms_Å": "Ti 0.000 0.000 0.000; C 0.805 1.804 1.272; C -0.033 2.325 0.267; C 0.566 2.054 -0.984; C 1.763 1.356 -0.751; C 1.907 1.190 0.645; H 0.606 1.816 2.331; H -0.989 2.801 0.420; H 0.144 2.289 -1.948; H 2.424 0.960 -1.504; H 2.696 0.645 1.138; Cl -0.727 -0.764 1.945; Cl -1.822 0.064 -1.255; Cl 1.176 -1.688 -0.816"}}, {"species": "TiCpCl2", "name": "dichloro(cyclopentadienyl)titanium", "formula": "C5H5Cl2Ti", "spin": "doublet", "⟨S²⟩_in_ωB97M-V": 0.753, "starts_relaxed": {"by the learned potential": 24, "by DFT, until clearly higher": 1}, "in_PBE0-D3(BJ)": {"bonds_to_the_centre": [{"ligand": "Cp", "count": 1, "binds": "by 5 of its 5 possible donor atoms", "distances_Å": {"Ti–C": [2.317, 2.322, 2.324, 2.352, 2.352]}, "sum_of_those_bonds'_orders": 1.28, "ligand's_intrinsic_charge_e": -0.29}, {"ligand": "Cl", "count": 2, "distances_Å": {"Ti–Cl": 2.23}, "bond_order": 0.9, "relaxed_force_constant_N_per_m": 213, "ligand's_intrinsic_charge_e": -0.44}], "angles_degrees": {"Cl–Ti–Cl": [115], "Cl–Ti–Cp": [121, 124]}, "centre's_charge_e": {"intrinsic": 1.17, "Bader": 1.74}, "centre's_intrinsic_spin_population": 1.06, "dipole_moment_D": 3.64, "highest_filled_level_eV": -6.6, "orbital_gap_eV": 4.13, "zero_point_energy_kJ_per_mol": 229.3, "entropy_at_298_K_J_per_mol_K": 398, "strongest_harmonic_infrared_bands_[cm⁻¹,km/mol]": [[456, 199], [832, 131], [845, 10], [1043, 29], [1482, 7]], "atoms_Å": "Ti 0.000 0.000 0.000; C 0.462 2.059 0.969; C 0.395 2.279 -0.424; C 1.434 1.552 -1.033; C 2.151 0.877 -0.021; C 1.559 1.204 1.220; H -0.207 2.469 1.711; H -0.357 2.857 -0.939; H 1.614 1.478 -2.095; H 2.999 0.226 -0.168; H 1.856 0.822 2.183; Cl -0.162 -1.568 1.577; Cl -1.286 -0.317 -1.796"}}, {"species": "Cl", "name": "chlorine atom", "formula": "Cl", "smiles": "[Cl]", "spin": "doublet", "⟨S²⟩_in_ωB97M-V": 0.752}], "run_times": ["search over shapes, conformers and spins, with the learned potential OrbMol-v2, 2 runs (13 to 14 atoms): 47 to 67 s each on 4 vCPUs (AMD EPYC).", "PBE0-D3(BJ) relaxations and vibrations, in our DFT code, 2 runs (13 to 14 atoms): 200 to 254 s each on 8 vCPUs (AMD EPYC).", "single points in four functionals, with PBE0's charges and bond orders, in our DFT code, 2 runs (13 to 14 atoms): 165 to 253 s each on 8 vCPUs (AMD EPYC).", "PBE0-D3(BJ) relaxations and vibrations, in our DFT code (1 atoms): 5 s on 4 vCPUs (Intel Xeon).", "single points in four functionals, with PBE0's charges and bond orders, in our DFT code (1 atoms): 7 s on 4 vCPUs (Intel Xeon).", "CCSD(T) in a triple-zeta basis, and MP2 in a quadruple-zeta one, in our DFT code (14 atoms): 487 s on 16 vCPUs (AMD EPYC).", "CCSD(T) in a triple-zeta basis, and MP2 in a quadruple-zeta one, in our DFT code, in which at least one calculation stopped for want of memory (13 atoms): 278 s on 16 vCPUs (AMD EPYC).", "CCSD(T) in a triple-zeta basis, and MP2 in a quadruple-zeta one, in our DFT code (13 atoms): 949 s on 32 vCPUs (AMD EPYC).", "CCSD(T) in a triple-zeta basis, and MP2 in a quadruple-zeta one, in our DFT code (1 atoms): 4 s on 4 vCPUs (AMD EPYC).", "PBE0-D3(BJ) single points of the two unrelaxed fragments, in our DFT code (13 atoms): 24 s on 4 vCPUs (AMD EPYC)."]}